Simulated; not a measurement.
{"formula": "Pr2Mn3Cu9As7", "space_group": "P-6", "property": "relaxed structure and formation energy", "method": {"name": "r²SCAN", "program": "our DFT code", "known_error": "On magnetic metals in our tests, it missed measured formation enthalpies by 0.08 eV per atom and volumes by 2% on average. Its competing phases and elements may have used any of our builds. Put on one zero, their energies agreed within 0.13 meV per atom in nine of ten, but about one magnetic run in fifty ended in another state."}, "notes": ["A learned potential took the relaxation's first steps, and DFT finished it. No distortion of lower symmetry was looked for, except any that an order of spins or orbitals brings, so the crystal may be unstable against one.", "The hull is built from a list of measured and predicted phases of these elements, in the same method. Most of those were relaxed by a learned potential and then loosely by DFT, which in a few left the potential's cell as it was.", "The states at the Fermi level are averaged over about 0.1 eV.", "A label such as Pr1 counts that element's sites, in the structure's order.", "Our list of phases has no other structure of this formula, so none was compared.", "Pr is calculated as trivalent, with its 4f electrons held in the core, so their moment and levels are left out. Its PAW file is pslibrary's, regenerated with an added f projector that was set by agreement with VASP.", "Holding 4f in the core leaves false steps in formation energy from one lanthanide to the next. The energy above the hull mostly cancels these steps. A frozen 4f shell overstates the lanthanides' contraction.", "A non-collinear magnetic order, of which none was calculated, may be lower.", "r²SCAN can give a metal moments that are too large, or that the real one lacks, and can choose the wrong order."], "caution": "Some of these results are doubtful; see the notes after them.", "structure": {"cell": {"a": 9.897, "c": 3.992}, "sites": [["Pr", "1a", 0, 0, 0], ["Pr", "1d", "1/3", "2/3", 0.5], ["Mn", "3j", 0.4469, 0.2123, 0], ["Cu", "3j", 0.0875, 0.7073, 0], ["Cu", "3k", 0.0377, 0.283, 0.5], ["Cu", "3k", 0.5056, 0.4556, 0.5], ["As", "1f", "2/3", "1/3", 0.5], ["As", "3j", 0.0801, 0.4495, 0], ["As", "3k", 0.2493, 0.2141, 0.5]], "relaxed_in": "r²SCAN", "before_relaxation": {"source": "a measured one from the Crystallography Open Database", "space_group": "P-6", "cell": {"a": 9.92, "c": 3.975}, "sites": [["Pr", "1a", 0, 0, 0], ["Pr", "1d", "1/3", "2/3", 0.5], ["Mn", "3j", 0.4464, 0.2111, 0], ["Cu", "3j", 0.0912, 0.7143, 0], ["Cu", "3k", 0.0423, 0.2854, 0.5], ["Cu", "3k", 0.5037, 0.4539, 0.5], ["As", "1f", "2/3", "1/3", 0.5], ["As", "3j", 0.0822, 0.4553, 0], ["As", "3k", 0.2476, 0.2102, 0.5]]}}, "values": {"formation_energy_eV_per_atom": -0.458, "energy_above_hull_meV_per_atom": 31, "band_gap_eV": 0.0, "states_at_fermi_level_per_eV_per_atom": 0.08, "unenhanced_sommerfeld_coefficient_mJ_per_K2_per_mol_of_atoms": 0.2, "density_g_per_cm3": 7.57, "volume_Å3_per_atom": 16.13, "magnetic_order_without_4f_moments": "ferrimagnetic", "kind_of_order_is_decided_in_this_method": false, "net_moment_without_4f_moments_μB_per_formula_unit": 4.84, "dimensions_of_bonding": 3, "is_polar": false, "nearest_neighbours_Å": {"Cu–As": 2.44, "Mn–As": 2.6, "Pr–As": 3.05}, "neighbours": {"Pr1": "6 As at 3.05 Å and 9 Cu (6 at 3.31 and 3 at 3.41 Å) [PrAs₆ trigonal prism; 3 more As at 4.11 Å]", "Pr2": "6 As at 3.08 Å and 12 Cu (3 at 3.29, 6 at 3.32 and 3 at 3.45 Å) [PrAs₆ trigonal prism]", "Mn": "5 As (1 at 2.60, 2 at 2.75 and 2 at 2.80 Å), 7 Cu at 2.76 to 3.02 Å and 2 Mn at 3.27 Å", "Cu1": "4 As (2 at 2.48 and 2 at 2.52 Å), 4 Cu (2 at 2.72 and 2 at 2.98 Å), 1 Mn at 2.76 Å and 3 Pr (2 at 3.32 and 1 at 3.41 Å) [CuAs₄ tetrahedron, angles 107 to 114°]", "Cu2": "4 As (1 at 2.47, 2 at 2.49 and 1 at 2.51 Å), 3 Cu (1 at 2.63 and 2 at 2.98 Å), 2 Mn at 3.02 Å and 3 Pr (2 at 3.31 and 1 at 3.45 Å) [CuAs₄ tetrahedron, angles 107 to 114°]", "Cu3": "4 As (1 at 2.44, 1 at 2.47 and 2 at 2.53 Å), 3 Cu (1 at 2.63 and 2 at 2.72 Å), 4 Mn (2 at 2.95 and 2 at 3.01 Å) and 1 Pr at 3.29 Å [CuAs₄ tetrahedron, angles 97 to 114°]", "As1": "3 Cu at 2.44 Å and 6 Mn at 2.75 Å [AsCu₃Mn₆ tricapped trigonal prism]", "As2": "6 Cu (2 at 2.49, 2 at 2.52 and 2 at 2.53 Å), 1 Mn at 2.60 Å and 2 Pr at 3.08 Å", "As3": "5 Cu (2 at 2.47, 2 at 2.48 and 1 at 2.51 Å), 2 Mn at 2.80 Å and 2 Pr at 3.05 Å"}, "shortest_distances_of_other_pairs_Å": {"Pr–Mn": 3.83, "Pr–Pr": 3.99}, "lowest_mixture_of_other_formulas": [{"formula": "PrCuAs2", "space_group": "Pnma", "share_of_atoms": 0.381, "formation_energy_eV_per_atom": -0.949, "structure_is_by_analogy": true}, {"formula": "Cu", "share_of_atoms": 0.333}, {"formula": "MnAs", "space_group": "P6_3/mmc", "share_of_atoms": 0.286, "formation_energy_eV_per_atom": -0.446, "structure_is_from": "the Materials Project"}], "energy_above_that_mixture_meV_per_atom": 31}, "measured": ["Measured at 173 K: a = 9.920 Å and c = 3.975 Å (Stoyko et al., Inorganic Chemistry, 2013; COD 4333635). The relaxed volume is the same. In the measured cell, the relaxed fractional coordinates put every atom within 0.06 Å of its measured place.", "Measured: volume 16.13 Å³/atom (173 K, diffraction)."], "notes_on_the_results": {"notes": ["Through its 6 As, Pr1 shares faces with 2 Pr, edges with 3 Mn and 9 Cu, and corners with 6 Mn and 12 Cu. Through its 6 As, Pr2 shares faces with 2 Pr, edges with 12 Cu, and corners with 6 Mn and 12 Cu. Through its 5 As, Mn shares edges with 1 Pr, 4 Mn and 7 Cu, and corners with 4 Pr, 4 Mn (Mn–As–Mn 140°) and 8 Cu. Through its 4 As, Cu1 shares edges with 3 Pr, 1 Mn and 4 Cu, and corners with 2 Pr, 4 Mn and 10 Cu (Cu–As–Cu 107 to 132°). Through its 4 As, Cu2 shares edges with 3 Pr, 2 Mn and 3 Cu, and corners with 2 Pr, 2 Mn and 12 Cu (Cu–As–Cu 107 to 145°). Through its 4 As, Cu3 shares edges with 1 Pr, 4 Mn and 3 Cu, and corners with 4 Pr, 2 Mn and 10 Cu (Cu–As–Cu 104 to 145°).", "The formation energy is relative to double hcp Pr, antiferromagnetic δ-Mn (lower in r²SCAN than its usual form), fcc Cu and black As (not its usual form).", "The relaxed crystal is itself among the listed phases, one from the Materials Project, and the Materials Project or the COD lists a sample in its space group.", "The magnetic order is undecided, since the lowest states are too close to rank with confidence.", "In its magnetic order, a distortion shifts atoms by up to 0.03 Å, which is averaged out in the structure that is given.", "It has no gap, as the valence and conduction bands overlap, by at least 0.62 eV."]}, "run_times": {"relaxation_and_ground_state": ["The learned potential PET-OMat, first guess at the structure, which DFT may not use (21 atoms): 10 s on 4 vCPUs (AMD EPYC).", "Our DFT code, r²SCAN single point (21 atoms, 54 k-points, spin-polarised): 62 s on 4 vCPUs (Intel Xeon).", "Our DFT code, r²SCAN single point, 13 runs (spin-polarised): from 23 s (21 atoms, 144 k-points, light settings) to 5.4 min (42 atoms, 234 k-points) on 16 vCPUs, summing to 19 min.", "Our DFT code, r²SCAN relaxation, 3 runs (spin-polarised): from 40 s (21 atoms, 160 k-points, 6 steps) to 2.9 min (21 atoms, 160 k-points, 5 steps) on 16 vCPUs, summing to 5.0 min.", "Our DFT code, r²SCAN single point with band energies, 3 runs (21 atoms, 468 k-points, spin-polarised): from 2.4 min (bands at 10 k-points) to 4.4 min (bands at 211 k-points) on 16 vCPUs, summing to 11 min.", "Together these used 9.4 vCPU-hours."]}}